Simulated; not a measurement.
{"formula": "Ti2WSi6", "space_group": "C222", "property": "orbital make-up of the electronic states", "method": {"name": "r²SCAN, with Löwdin's projections of the states", "program": "our DFT code", "known_error": "In our tests on 61 crystals, our DFT code and VASP agreed within 0.05 eV on a centre and 1 point on a share nine times in ten, but another choice of orbitals often changes a share by 10 to 60% of itself, and typically moves a centre by 0.1 eV, or by 0.3 for an early metal's d and 0.7 for a metal's p."}, "notes": ["Our DFT code projects the states on free atoms' orbitals, made orthogonal by Löwdin's method, and our own script averages over energy, so counts and shares are approximate.", "A shell's centre is the mean energy of the middle 80% of its filled states, over all its element's atoms, and its marks are the means around their 10% and 90% points. Its count includes its share of the bonds, so a formally empty shell has one too.", "Energies are from the Fermi level, and states are counted down to −17 eV. A shell may have gaps between its marks, so its centre is a mean and needn't be a level. Weight in a distant band can pull a mark far out, and the centre too.", "Densities of states are of both spins, and are converged to about 5%, except beside narrow peaks and in dips. Those at the Fermi level are averaged over about 0.1 eV, so beside a steep edge they take in its tail.", "The rest of the states lies in shells that aren't named, such as most elements' outer s, or in no orbital, as between the atoms. Most metals' empty p shells aren't projected on, so their neighbours' counts and shares take in part of that weight.", "These states are calculated without spin–orbit coupling, which would split W 5d."], "structure": {"cell": {"a": 4.686, "b": 8.118, "c": 6.481}, "sites": [["Ti", "4k", 0.25, 0.25, 0.6671], ["W", "2a", 0, 0, 0], ["Si", "4g", 0, 0.3346, 0], ["Si", "8l", 0.2355, 0.42, 0.3334]], "relaxed_in": "r²SCAN", "starting_structure": "a calculated one from the Materials Project"}, "values": {"filled_shells": {"Ti 3d": {"electrons_per_atom": 3.2, "centre_eV": -2.14, "lower_mark_eV": -6.4, "upper_mark_eV": -0.5}, "W 5d": {"electrons_per_atom": 5.4, "centre_eV": -3.2, "lower_mark_eV": -7.3, "upper_mark_eV": -1.1}, "Si 3p": {"electrons_per_atom": 2.8, "centre_eV": -4.48, "lower_mark_eV": -9.8, "upper_mark_eV": -1.5}}, "states_at_the_fermi_level_per_eV_per_atom": 0.25, "mean_states_per_eV_per_atom_in_ranges_from_the_fermi_level": {"−1.5 to 0 eV": 0.41, "−0.3 to 0 eV": 0.25, "0 to 0.3 eV": 0.27, "0 to 1.5 eV": 0.29}, "shares_at_the_fermi_level_percent": {"Ti 3d": 51, "Si 3p": 20, "W 5d": 20, "the rest": 9}, "states_at_the_fermi_level_per_eV_per_atom_of_its_element": {"Ti 3d": 0.58, "W 5d": 0.45, "Si 3p": 0.077}}, "ground_state": {"method": "r²SCAN", "program": "our DFT code", "energy_above_hull_meV_per_atom": 4, "magnetic_order": "none"}, "notes_on_the_results": {"notes": ["Within 1.5 eV of the Fermi level the density of states, per eV and atom and averaged over about 0.1 eV, is highest (0.67) at −1.20 eV. Within 1.5 eV of the Fermi level it is lowest (0.067) at the upper end of that range."]}, "run_times": {"this_property": ["Our DFT code, r²SCAN single point with density of states (9 atoms, 486 k-points, 2,560-point k-mesh for the density of states): 26 s on 16 vCPUs (AMD EPYC)."]}}